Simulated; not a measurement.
{"formula": "Y2CoC", "space_group": "Immm", "property": "Bader charges", "method": {"name": "r²SCAN+rVV10, with Bader's analysis of the density", "program": "our DFT code", "known_error": "In our tests on over 100 crystals, our DFT code's and VASP's mean charges of an element differed by 0.01 e in the median, and by about 0.3 e at most, in perchlorates, where our DFT code's match a calculation with all the electrons."}, "notes": ["A Bader charge is not an oxidation state: in a salt it's usually smaller, and in an alloy it also counts how the atoms share the space.", "Our own script averages the atoms' charges, and gives any maximum of the density on a bond between two like atoms of a non-metal or metalloid to those atoms.", "Electrons between the atoms, as in an electride, count as an atom's unless the density has a maximum there.", "The remaining notes are on the crystal's structure and ground state.", "r²SCAN puts the magnetic metals Cr, Fe and Co too low in energy beside many of their compounds, so one that has been made can seem unstable, most of all where that element is among its competing phases.", "A non-collinear magnetic order, of which none was calculated, may be lower.", "r²SCAN+rVV10 can give a metal moments that are too large, or that the real one lacks, and can choose the wrong order."], "values": {"mean_charges_e": {"Y": 1.12, "Co": -0.49, "C": -1.75}, "mean_basin_volumes_Å3": {"Y": 23.4, "Co": 20.6, "C": 13.6}}, "structure": {"cell": {"a": 3.523, "b": 3.643, "c": 12.623}, "sites": [["Y", "4i", 0, 0, 0.3661], ["Co", "2a", 0, 0, 0], ["C", "2d", 0.5, 0, 0.5]], "relaxed_in": "r²SCAN+rVV10", "starting_structure": "a calculated one from the Alexandria database"}, "ground_state": {"method": "r²SCAN+rVV10", "program": "our DFT code", "energy_above_hull_meV_per_atom": 48, "magnetic_order": "antiferromagnetic"}, "run_times": {"this_property": ["Our DFT code, r²SCAN+rVV10 single point with Bader charges (8 atoms, 540 k-points, spin-polarised): 23 s on 16 vCPUs (AMD EPYC)."]}}